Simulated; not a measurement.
{"material": "amorphous In₃₇Zn₃₇Mg₂₆ oxide", "family": "amorphous oxide semiconductors", "design": {"base": "In", "second": "Mg", "second_percent": 26, "third": "Zn", "third_percent": 37, "fourth": null, "fourth_percent": 0}, "nominal_atomic_percent": {"In": 16.93, "Mg": 11.9, "O": 54.23, "Zn": 16.93}, "method": "One cell of this glass, which learned potentials quenched from the melt and DFT then relaxed. One cell's values scatter about the glass's. Springs kept the hot anions from pairing. So fast a quench leaves more disorder than a real glass has, and the composition may really crystallise or unmix. VASP then calculated the cells in r²SCAN+rVV10 at one k-point, without spin. A cell counts as relaxed if no force is over 0.15 eV/Å. A learned potential proposes how the ions follow a strain or a field, and directions in which it slides are pinned. That can leave one cell's modulus a fifth too high. The moduli are Voigt's averages, an upper bound. Neighbours are counted within 1.32 times the cation's usual distance to its three nearest anions, and their means are over the cations. The mean bond length averages each kind of bond's median. The formation energy is from the elements' crystals and molecules, whose runs had their own cutoff and k-meshes, with no correction. The electrons' responses are plain r²SCAN's. ε∞ is from our DFT code, by perturbation theory on a 3×3×3 mesh, with the cells as VASP had relaxed them. The ions' part of κ is VASP's, with Born charges from a finite field at one k-point. The spectrum is VASP's, of independent electrons on a 3×3×3 mesh, with the empty bands raised by HSE06's shift. Tauc's line is fitted where α is 30,000 to 200,000 per cm, and no gap is given where it ends well below the cells' lowest transitions. The index is at 633 nm, from our DFT code's ε∞, with that spectrum's dispersion.", "check_against_measurements": {"summary": "Against measurements on dense films and bulk glasses of oxides and oxynitrides, this method's mean error, and its root-mean-square error in a change, were: density 1% low and 5% (45 cases); Young's modulus 18% low and 21% (29 cases); index 1% high and 3% (34 cases); dielectric constant κ 3% low and 37% (76 cases); Tauc gap 13% low and 23% (31 cases, and 1 with no value). Over amorphous materials of all sorts, they were 1% high and 2% for 50 bond lengths, and 1% high and 13% for 53 coordination numbers. No formation energy or thermal conductivity was compared. Those cases had ε∞ from VASP's finite field at one k-point, so the index and κ with our DFT code's ε∞ haven't been compared with measurements.", "properties": {"density": {"bar": "met", "least_change_taken_as_resolved": "12%"}, "Young's modulus": {"bar": "missed, with an error in a change of 21% (23% among films), against a bar of 11% and 64% for predicting no change", "least_change_taken_as_resolved": "26%"}, "refractive index": {"bar": "missed, with an error in a change of 4.1% among films, against a bar of 3.5% and 19% for predicting no change", "least_change_taken_as_resolved": "7%"}, "dielectric constant κ": {"bar": "missed, with an error in a change of 37% (45% among films), against a bar of 15% and 90% for predicting no change", "least_change_taken_as_resolved": "57%"}, "mean bond length": {"bar": "missed, with an error in a change of 2.7% among films, against a bar of 2% and 22% for predicting no change", "least_change_taken_as_resolved": "4%"}, "mean coordination number": {"bar": "missed, with an error in a change of 13% (15% among films), against a bar of 10% and 69% for predicting no change", "least_change_taken_as_resolved": "17%"}}}, "atoms_in_the_cell": {"In": 18, "Mg": 12, "O": 56, "Zn": 17}, "density_g_per_cm3": 5.753, "youngs_modulus_gpa": 115.91, "mean_coordination": 4.915, "mean_bond_length_angstrom": 2.08, "formation_energy_ev_per_atom": -1.972, "static_dielectric_constant": 13.346, "refractive_index": 2.068, "bulk_modulus_gpa": 111.435, "shear_modulus_gpa": 43.685, "electronic_dielectric_constant": 4.072, "hse06_gap_between_levels_at_gamma_ev": 2.597, "failures": [], "structure_from_the_learned_potential": {"cubic_cell_side_angstrom": 10.84, "positions_angstrom": {"In": [[3.692, 1.556, 2.97], [4.588, 6.608, 6.13], [8.12, 5.466, 1.125], [6.528, 7.667, 3.655], [7.031, 9.035, 6.647], [5.465, 6.101, 9.282], [9.111, 3.764, 4.732], [7.158, 8.421, 0.759], [9.053, 10.147, 4.125], [0.254, 2.038, 2.442], [3.832, 9.78, 5.837], [0.311, 5.092, 2.234], [2.855, 7.033, 0.503], [1.987, 4.202, 5.189], [7.972, 2.9, 9.524], [1.633, 7.686, 4.796], [0.125, 1.943, 10.121], [0.271, 9.774, 7.286]], "Mg": [[8.847, 0.934, 6.659], [2.511, 3.969, 0.198], [6.421, 1.009, 4.178], [0.957, 1.067, 5.406], [4.598, 9.475, 9.303], [5.349, 3.102, 0.613], [0.234, 2.998, 7.49], [10.36, 7.92, 1.612], [2.409, 1.222, 8.094], [3.844, 2.074, 5.853], [1.576, 10.061, 2.422], [10.617, 5.34, 9.791]], "O": [[10.379, 9.588, 2.678], [7.633, 1.342, 8.161], [0.477, 3.719, 3.847], [2.951, 7.89, 6.701], [1.991, 2.908, 9.294], [4.321, 1.983, 7.657], [3.715, 10.692, 1.628], [1.485, 8.509, 1.038], [9.9, 2.465, 6.045], [3.949, 7.652, 9.626], [0.7, 8.644, 8.971], [9.164, 1.199, 2.758], [7.288, 3.621, 0.597], [8.93, 5.548, 5.822], [6.323, 9.854, 10.328], [10.295, 10.712, 5.656], [8.995, 4.257, 2.681], [3.475, 2.6, 1.196], [1.649, 0.992, 3.524], [9.948, 3.576, 9.13], [8.716, 9.505, 7.981], [0.136, 6.867, 3.398], [4.132, 5.143, 7.565], [6.796, 4.352, 8.496], [8.928, 1.171, 10.623], [0.984, 4.848, 6.984], [0.73, 0.474, 0.757], [2.135, 10.69, 6.568], [4.562, 0.658, 4.731], [5.975, 1.703, 2.291], [10.107, 6.104, 0.68], [9.152, 8.975, 0.184], [2.424, 5.364, 1.722], [0.043, 7.894, 6.088], [3.895, 3.343, 4.333], [5.343, 8.43, 5.206], [7.18, 2.865, 4.45], [8.142, 8.315, 4.894], [7.536, 0.033, 5.411], [1.725, 5.89, 9.722], [2.734, 9.153, 3.885], [5.547, 5.843, 4.249], [2.865, 6.006, 4.713], [9.438, 6.391, 8.577], [1.973, 2.472, 6.319], [4.444, 4.496, 10.279], [6.354, 7.03, 7.444], [0.554, 3.388, 0.89], [2.985, 10.664, 9.511], [5.31, 9.983, 7.534], [4.51, 7.323, 1.91], [0.286, 0.969, 8.241], [8.047, 7.181, 2.325], [6.978, 6.623, 10.603], [6.341, 9.512, 2.453], [5.456, 1.582, 10.21]], "Zn": [[5.761, 0.911, 8.302], [7.851, 5.707, 7.524], [4.278, 9.119, 2.594], [7.842, 2.561, 2.229], [3.501, 1.111, 10.801], [2.245, 7.463, 8.459], [3.845, 5.867, 3.03], [9.508, 7.027, 4.633], [5.814, 0.256, 0.973], [9.627, 10.707, 1.132], [4.949, 3.518, 8.557], [5.737, 3.986, 4.36], [9.53, 8.169, 9.274], [2.427, 4.618, 8.347], [8.06, 10.655, 9.46], [10.529, 6.226, 6.999], [1.458, 9.803, 10.39]]}}, "structure_relaxed_by_dft": {"cubic_cell_side_angstrom": 10.801, "positions_angstrom": {"In": [[3.665, 1.56, 2.958], [4.57, 6.569, 6.102], [8.098, 5.461, 1.106], [6.487, 7.638, 3.626], [7.006, 8.987, 6.622], [5.452, 6.078, 9.232], [9.079, 3.748, 4.709], [7.116, 8.41, 0.755], [8.995, 10.09, 4.1], [0.252, 2.027, 2.436], [3.808, 9.742, 5.826], [0.318, 5.08, 2.226], [2.873, 7.008, 0.508], [1.981, 4.191, 5.174], [7.93, 2.881, 9.502], [1.623, 7.665, 4.782], [0.128, 1.933, 10.089], [0.227, 9.729, 7.266]], "Mg": [[8.783, 0.955, 6.591], [2.495, 3.975, 0.196], [6.39, 0.977, 4.14], [0.935, 1.058, 5.389], [4.581, 9.44, 9.27], [5.322, 3.123, 0.64], [0.225, 2.986, 7.464], [10.336, 7.896, 1.601], [2.394, 1.201, 8.051], [3.839, 2.078, 5.825], [1.573, 10.024, 2.411], [10.586, 5.315, 9.751]], "O": [[10.352, 9.549, 2.676], [7.618, 1.332, 8.122], [0.477, 3.707, 3.832], [2.938, 7.851, 6.685], [2.002, 2.876, 9.274], [4.297, 1.96, 7.627], [3.714, 10.669, 1.601], [1.493, 8.472, 1.04], [9.883, 2.452, 6.013], [3.944, 7.627, 9.595], [0.686, 8.601, 8.95], [9.12, 1.192, 2.76], [7.255, 3.627, 0.598], [8.902, 5.518, 5.802], [6.298, 9.845, 10.282], [10.228, 10.673, 5.627], [8.958, 4.255, 2.668], [3.448, 2.609, 1.195], [1.645, 0.982, 3.517], [9.908, 3.559, 9.1], [8.694, 9.441, 7.951], [0.142, 6.844, 3.38], [4.131, 5.095, 7.528], [6.765, 4.327, 8.476], [8.893, 1.175, 10.596], [0.985, 4.828, 6.968], [0.736, 0.471, 0.757], [2.101, 10.631, 6.545], [4.536, 0.653, 4.709], [5.935, 1.735, 2.283], [10.083, 6.095, 0.668], [9.112, 8.953, 0.189], [2.429, 5.354, 1.728], [0.026, 7.869, 6.06], [3.876, 3.342, 4.302], [5.305, 8.392, 5.173], [7.171, 2.815, 4.472], [8.093, 8.267, 4.878], [7.48, 0.013, 5.394], [1.731, 5.848, 9.7], [2.727, 9.129, 3.867], [5.546, 5.8, 4.219], [2.859, 5.99, 4.7], [9.397, 6.345, 8.552], [1.967, 2.454, 6.302], [4.422, 4.513, 10.271], [6.33, 7.001, 7.406], [0.549, 3.382, 0.886], [2.983, 10.631, 9.469], [5.289, 9.93, 7.505], [4.545, 7.312, 1.923], [0.282, 0.96, 8.217], [8.019, 7.17, 2.308], [6.961, 6.622, 10.546], [6.351, 9.534, 2.458], [5.448, 1.639, 10.148]], "Zn": [[5.75, 0.897, 8.247], [7.821, 5.669, 7.488], [4.272, 9.115, 2.598], [7.812, 2.564, 2.216], [3.473, 1.147, 10.735], [2.225, 7.424, 8.434], [3.85, 5.825, 3.027], [9.461, 6.994, 4.598], [5.793, 0.282, 0.96], [9.585, 10.666, 1.14], [4.925, 3.465, 8.577], [5.738, 3.945, 4.346], [9.485, 8.109, 9.263], [2.436, 4.583, 8.312], [8.053, 10.608, 9.419], [10.49, 6.206, 6.972], [1.462, 9.763, 10.349]]}}, "run_times": ["r²SCAN response to a field in our DFT code, 4 runs (98 to 103 atoms): 26 to 28 s each on one H100."]}